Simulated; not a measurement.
{"formula": "Ca2ZrIr4Ga3", "space_group": "P-4m2", "property": "electric field gradients and quadrupole couplings", "method": {"name": "r²SCAN", "program": "dft", "known_error": "These runs use's own PAW data, which differ from the ground state's."}, "notes": ["The gradients are for atoms at rest. Vzz is the tensor's principal value of largest size. A coupling is the size of eQVzz/h, for the isotope's tabulated quadrupole moment Q (Stone, IAEA, INDC(NDS)-0833, 2021). A site's number counts its element's sites in the structure's order.", "Spin–orbit coupling is left out, which can move the gradients at and beside Ir. In our tests it moved some heavy elements' by next to nothing, and Bi's in Bi₂Se₃ by over half."], "caution": "Some of these results are doubtful; see the notes after them.", "values": {"sites": {"Ca": {"Vzz_1e21_V_per_m2": 0.11, "asymmetry": 0.49, "isotope": "43Ca", "quadrupole_coupling_size_MHz": 0.104, "highest_NQR_line_MHz": 0.022}, "Zr": {"Vzz_1e21_V_per_m2": 4.84, "asymmetry": 0.0, "isotope": "91Zr", "quadrupole_coupling_size_MHz": 20.6, "highest_NQR_line_MHz": 6.17}, "Ir1": {"Vzz_1e21_V_per_m2": 24.0, "asymmetry": 0.0, "Vzz_axis": "along c", "isotope": "191Ir", "quadrupole_coupling_size_MHz": 473, "highest_NQR_line_MHz": 236}, "Ir2": {"Vzz_1e21_V_per_m2": 23.7, "asymmetry": 0.0, "Vzz_axis": "along c", "isotope": "191Ir", "quadrupole_coupling_size_MHz": 468, "highest_NQR_line_MHz": 234}, "Ir3": {"Vzz_1e21_V_per_m2": -33.6, "asymmetry": 0.68, "Vzz_axis": "along c (towards a neighbouring Ga)", "isotope": "191Ir", "quadrupole_coupling_size_MHz": 663, "highest_NQR_line_MHz": 356}, "Ga1": {"Vzz_1e21_V_per_m2": 3.13, "asymmetry": 0.0, "isotope": "69Ga", "quadrupole_coupling_size_MHz": 12.9, "highest_NQR_line_MHz": 6.47}, "Ga2": {"Vzz_1e21_V_per_m2": -3.6, "asymmetry": 0.04, "isotope": "69Ga", "quadrupole_coupling_size_MHz": 14.9, "highest_NQR_line_MHz": 7.45}}}, "structure": {"cell": {"a": 4.176, "c": 10.912}, "sites": [["Ca", "2g", 0, 0.5, 0.276], ["Zr", "1a", 0, 0, 0], ["Ir", "1c", 0.5, 0.5, 0.5], ["Ir", "1d", 0, 0, 0.5], ["Ir", "2g", 0, 0.5, 0.8549], ["Ga", "1b", 0.5, 0.5, 0], ["Ga", "2g", 0, 0.5, 0.6234]], "relaxed_in": "r²SCAN", "starting_structure": "a calculated one from the Alexandria database"}, "ground_state": {"method": "r²SCAN", "program": "dft", "energy_above_hull_meV_per_atom": 59, "magnetic_order": "none"}, "notes_on_the_results": {"notes": ["By Löwdin's projections in the DFT code, Ir1's d orbitals hold 8.16 electrons, and dxy + dx²−y² − (dxz + dyz)/2 − dz² is −0.18, with z along the axis of Vzz; Ir2's d orbitals hold 8.15 electrons, and dxy + dx²−y² − (dxz + dyz)/2 − dz² is −0.18, with z along the axis of Vzz; Ir3's d orbitals hold 8.17 electrons, and dxy + dx²−y² − (dxz + dyz)/2 − dz² is +0.15, with z along the axis of Vzz. These counts move charge from anions to cations, so they compare only between sites with like neighbours, and to about 0.03 electron. A positive imbalance makes Vzz more positive, but uneven p orbitals, which aren't counted, often outweigh it.", "The gradient at Ir1, Ir2 and Ir3 is less sure than the known error says.", "At Ca, Zr, Ga1 and Ga2, a coarser mesh of k-points may change the gradient by up to a quarter, or by 0.04 × 10²¹ V/m² where it is small."]}, "run_times": {"this_property": ["r²SCAN single point with electric field gradients (10 atoms, 2,000 k-points): 99 s on 4 vCPUs (Intel Xeon).", "r²SCAN single point with electric field gradients on a coarser k-mesh as a check (10 atoms, 968 k-points): 31 s on 4 vCPUs (Intel Xeon).", "r²SCAN single point (10 atoms, 432 k-points): 40 s on 4 vCPUs (AMD EPYC).", "Together these used 11 vCPU-minutes."]}}